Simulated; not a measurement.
{"formula": "K4ZnAs2", "space_group": "R-3m", "property": "point defect", "of": {"defect": "interstitial H"}, "method": {"name": "r²SCAN+rVV10 supercell at one k-point, searched from several starting structures in PBEsol, corrected for its size, and set against HSE06's band edges", "program": "VASP 6.6.1, with our DFT code for the band edges and the permittivity, and pydefect 0.10.1 for the correction", "known_error": "Hydrogen's levels were 0.07 eV from measured ones on average in eight semiconductors; formation energies were 0.5 eV off for Schottky and Frenkel pairs, nearly all in halides, and a like calculation of neutral oxygen vacancies was 0.8 eV off."}, "notes": ["Charges from +1 to −1 were calculated, in a supercell of 56 atoms whose images lie 11.4 Å apart. There, at one mean-value k-point, away from Γ, VASP relaxed eleven defect structures with PBEsol, and then, with r²SCAN+rVV10, the best at each charge that the defect held. A relaxation stops, often at its first step in the second functional, once it is predicted to gain under 4 meV more in the first or 8 meV in the second, and that gain is counted. One that runs out of steps may have up to 50 meV left. The size correction (after Kumagai and Oba) uses a static permittivity of 6.4 to 10.3 by axis.", "H₂ is taken as no richer than at 1000 K and 1 bar, and all else is at 0 K.", "Only its likeliest places were calculated, so a lower one may have been missed. Only the nearest neighbours are listed, so longer bonds may be left out.", "The remaining notes are on the crystal's structure and ground state.", "The gap in r²SCAN+rVV10 is typically 20 to 30% too narrow, by our tests."], "caution": "Some of these results are doubtful; see the notes after them.", "structure": {"cell": {"a": 5.69, "c": 26.706}, "sites": [["K", "6c", 0, 0, 0.2085], ["K", "6c", 0, 0, 0.3829], ["Zn", "3a", 0, 0, 0], ["As", "6c", 0, 0, 0.0854]], "relaxed_in": "r²SCAN+rVV10", "starting_structure": "a measured one from the Crystallography Open Database"}, "values": {"host_band_gap_eV": 1.43, "stable_charges": [1, -1], "further_charges_may_be_stable": true, "transition_levels": [{"charges": "+1/-1", "above_valence_band_eV": 0.94, "below_conduction_band_eV": 0.49}], "formation_energy_with_fermi_level_at_valence_band_top_eV": {"+1": 0.41, "-1": 2.3}, "formation_energy_with_fermi_level_in_mid_gap_eV": 1.13, "growth_for_these_energies": {"favours_the_defect": "most", "chemical_potentials_from_elements_at_0_K_eV": {"H": -0.71}, "in_equilibrium_with": ["H₂ gas at 1000 K and 1 bar"]}}, "ground_state": {"method": "r²SCAN+rVV10", "program": "our DFT code", "energy_above_hull_meV_per_atom": 0, "magnetic_order": "none"}, "notes_on_the_results": {"notes": ["Aligned by the mean electrostatic potential, HSE06's valence-band top lies 0.21 eV below r²SCAN+rVV10's, and its conduction-band bottom 0.13 eV above r²SCAN+rVV10's, whose gap is 1.09 eV with the supercell's settings. Unless it is said below, a deep level stays put while those edges move, so its depth changes by that edge's shift.", "The level (+1/−1) is where those two charges cross, but the charge 0 may be stable between them, since the search for a trapped electron found only one that has at most a quarter of its orbital on any one atom, and whose depth this method can't give. Such a carrier can still be a small polaron that one atom shares with its neighbours. By r²SCAN or r²SCAN+rVV10, with the self-interaction taken out, most that we examined had over two thirds of their orbital on seven atoms. The charge of −1 may not be stable at all, since the state at a charge of 0 may lie lower.", "At a charge of +1, it has 1 As at 1.54 Å. At a charge of −1, it has 6 K at 2.77 to 3.29 Å.", "These further numbers aren't settled. A state at a charge of 0 isn't counted, since a carrier might trap itself more deeply. If it is counted, then by r²SCAN+rVV10's own states, at +1, 0 and −1, the metastable (+1/0) lies 0.18 eV below the conduction-band bottom. At a charge of 0 the search for a trapped electron found one that is bound by 0.55 eV, but only 18% of it lies on its leading atom. The distortion that traps the electron costs 0.65 eV, so that its light would peak at 0.23 eV."]}, "run_times": {"this_property": ["Our DFT code, r²SCAN single point, 2 runs (7 atoms): 5 s (32 k-points) and 8 s (196 k-points) on 4 vCPUs (AMD EPYC).", "Our DFT code, r²SCAN single point with band energies, 3 runs (7 atoms, 32 k-points): from 6 s (bands at 12 k-points) to 10 s (bands at 47 k-points) on 4 vCPUs (AMD EPYC), summing to 23 s.", "Our DFT code, HSE06 single point (7 atoms, 64 k-points): 46 s on 16 vCPUs (AMD EPYC).", "Our DFT code, r²SCAN single point with band energies (7 atoms, 108 k-points, bands at 4 k-points): 6 s on 4 vCPUs (AMD EPYC).", "Our DFT code, r²SCAN DFPT Γ-point phonons, permittivity and Born charges with their ground state (7 atoms, 108 k-points, further k-points of its own for the field's response): 30 s on 16 vCPUs (AMD EPYC).", "pydefect, finite-size charge corrections, 17 runs: 2 to 3 s each on 4 vCPUs (Intel Xeon), summing to 36 s.", "Its runs, timed or not, include those on the perfect crystal, and any on an element, but not those behind its hull of competing phases."]}}